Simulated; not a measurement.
{"material": "amorphous Hf₄₆La₃₉Zr₁₅ oxide", "family": "amorphous high-κ oxides", "design": {"base": "Hf", "second": "Zr", "second_percent": 15, "third": "La", "third_percent": 39, "fourth": null, "fourth_percent": 0, "nitrogen": 0}, "nominal_atomic_percent": {"Hf": 16.4, "La": 13.9, "O": 64.35, "Zr": 5.35}, "method": "One cell of this glass, which learned potentials quenched from the melt and DFT then relaxed. One cell's values scatter about the glass's. Springs kept the hot anions from pairing. So fast a quench leaves more disorder than a real glass has, and the composition may really crystallise or unmix. VASP then calculated the cells in r²SCAN+rVV10 at one k-point, without spin. A cell counts as relaxed if no force is over 0.15 eV/Å. A learned potential proposes how the ions follow a strain or a field, and directions in which it slides are pinned. That can leave one cell's modulus a fifth too high. The moduli are Voigt's averages, an upper bound. Neighbours are counted within 1.32 times the cation's usual distance to its three nearest anions, and their means are over the cations. The mean bond length averages each kind of bond's median. The formation energy is from the elements' crystals and molecules, whose runs had their own cutoff and k-meshes, with no correction. The electrons' responses are plain r²SCAN's. The spectrum is of independent electrons on a finer mesh, with the empty bands raised by HSE06's shift. Tauc's line is fitted where α is 30,000 to 200,000 per cm, and no gap is given where it ends well below the cells' lowest transitions. The index is at 633 nm, from ε∞ in a finite field, with that spectrum's dispersion.", "check_against_measurements": {"summary": "Against measurements on dense films and bulk glasses of oxides and oxynitrides, this method's mean error, and its root-mean-square error in a change, were: density 1% low and 5% (45 cases); Young's modulus 18% low and 21% (29 cases); index 1% high and 3% (34 cases); dielectric constant κ 3% low and 37% (76 cases); Tauc gap 13% low and 23% (31 cases, and 1 with no value). Over amorphous materials of all sorts, they were 1% high and 2% for 50 bond lengths, and 1% high and 13% for 53 coordination numbers. No formation energy or thermal conductivity was compared.", "properties": {"density": {"bar": "met", "least_change_taken_as_resolved": "12%"}, "Young's modulus": {"bar": "missed, with an error in a change of 21% (23% among films), against a bar of 11% and 64% for predicting no change", "least_change_taken_as_resolved": "26%"}, "refractive index": {"bar": "missed, with an error in a change of 4.1% among films, against a bar of 3.5% and 19% for predicting no change", "least_change_taken_as_resolved": "7%"}, "dielectric constant κ": {"bar": "missed, with an error in a change of 37% (45% among films), against a bar of 15% and 90% for predicting no change", "least_change_taken_as_resolved": "57%"}, "Tauc gap": {"bar": "missed, with an error in a change of 23%, against a bar of 9% and 39% for predicting no change", "least_change_taken_as_resolved": "26%"}, "mean bond length": {"bar": "missed, with an error in a change of 2.7% among films, against a bar of 2% and 22% for predicting no change", "least_change_taken_as_resolved": "4%"}, "mean coordination number": {"bar": "missed, with an error in a change of 13% (15% among films), against a bar of 10% and 69% for predicting no change", "least_change_taken_as_resolved": "17%"}}}, "known_limit": "In the comparison with measurements, five of nine films with much La or Zr had a calculated κ of 1.6 to 1.8 times the measured one, though two of LaLuO₃ had a third too little. So a rise in κ that comes from adding either may not be real.", "atoms_in_the_cell": {"Hf": 16, "La": 14, "O": 65, "Zr": 6}, "density_g_per_cm3": 7.685, "youngs_modulus_gpa": 129.334, "mean_coordination": 6.75, "mean_bond_length_angstrom": 2.284, "formation_energy_ev_per_atom": -3.762, "static_dielectric_constant": 21.352, "refractive_index": 2.112, "tauc_gap_ev": 5.113, "bulk_modulus_gpa": 119.774, "shear_modulus_gpa": 48.989, "electronic_dielectric_constant": 4.329, "hse06_gap_between_levels_at_gamma_ev": 4.925, "failures": [], "structure_from_the_learned_potential": {"cubic_cell_side_angstrom": 11.15, "positions_angstrom": {"Hf": [[10.536, 3.31, 7.09], [1.783, 1.853, 5.409], [5.636, 6.198, 3.832], [8.325, 5.252, 2.044], [2.183, 9.174, 9.161], [2.644, 9.447, 0.919], [1.651, 8.208, 6.391], [4.211, 11.089, 7.543], [0.605, 5.401, 9.16], [9.407, 8.683, 6.918], [7.703, 10.004, 9.605], [5.661, 3.424, 1.067], [10.675, 10.743, 0.285], [2.494, 7.285, 3.405], [11.127, 0.186, 7.682], [8.092, 6.354, 9.622]], "La": [[5.664, 7.557, 0.679], [4.963, 2.324, 4.81], [5.718, 3.598, 8.31], [8.403, 8.545, 3.664], [10.878, 7.063, 0.807], [0.407, 10.331, 3.736], [7.905, 0.842, 2.236], [10.766, 5.617, 4.691], [5.759, 7.893, 7.224], [8.734, 2.786, 10.353], [4.856, 9.832, 3.828], [7.701, 0.387, 6.084], [10.83, 2.977, 2.316], [2.128, 1.977, 9.603]], "O": [[2.065, 6.474, 5.352], [7.663, 5.902, 4.075], [9.564, 10.051, 5.396], [10.815, 3.643, 9.16], [1.109, 1.491, 3.419], [6.818, 2.655, 6.634], [7.727, 3.299, 1.411], [0.932, 9.147, 10.761], [6.022, 10.044, 8.255], [6.261, 9.703, 11.092], [9.25, 4.107, 3.546], [5.745, 4.581, 5.081], [1.022, 2.093, 7.4], [6.219, 3.11, 10.388], [3.393, 7.875, 10.524], [3.543, 1.573, 6.578], [3.398, 9.037, 7.375], [5.881, 1.395, 1.455], [2.137, 11.072, 8.32], [4.223, 4.953, 0.112], [1.645, 3.028, 1.106], [1.252, 5.701, 2.64], [1.233, 8.405, 2.218], [0.62, 5.095, 7.122], [1.982, 7.032, 8.338], [10.169, 6.505, 9.573], [3.728, 1.856, 0.153], [3.813, 5.828, 2.914], [11.125, 0.621, 9.697], [4.761, 7.587, 4.995], [9.931, 4.694, 0.849], [2.254, 8.969, 4.653], [9.112, 10.378, 8.0], [3.969, 3.22, 2.414], [6.21, 5.251, 1.961], [0.431, 9.21, 7.787], [4.699, 1.289, 8.958], [3.768, 8.301, 2.17], [0.918, 0.063, 5.827], [2.611, 4.329, 8.773], [9.718, 6.778, 2.724], [5.352, 10.99, 5.859], [7.093, 10.51, 3.788], [9.81, 10.199, 2.22], [9.877, 1.409, 0.865], [9.607, 1.569, 7.135], [7.401, 0.733, 10.161], [10.856, 7.719, 5.78], [9.18, 4.615, 6.284], [9.262, 9.524, 10.777], [7.741, 8.201, 5.942], [1.384, 11.077, 1.327], [5.848, 6.567, 9.56], [6.352, 7.931, 2.841], [3.416, 0.877, 3.97], [0.212, 3.243, 5.187], [3.459, 10.347, 10.32], [3.973, 10.808, 1.66], [4.358, 5.759, 7.586], [7.906, 4.547, 8.916], [7.505, 2.109, 4.23], [2.951, 3.673, 5.362], [8.01, 6.657, 0.428], [1.669, 5.703, 10.895], [8.028, 8.019, 8.511]], "Zr": [[2.699, 4.703, 1.488], [5.196, 0.445, 10.843], [7.744, 3.978, 5.063], [3.657, 6.076, 9.609], [2.666, 5.026, 6.7], [2.864, 1.399, 2.05]]}}, "structure_relaxed_by_dft": {"cubic_cell_side_angstrom": 11.134, "positions_angstrom": {"Hf": [[10.53, 3.31, 7.082], [1.792, 1.856, 5.4], [5.624, 6.172, 3.84], [8.309, 5.239, 2.046], [2.169, 9.148, 9.145], [2.65, 9.432, 0.908], [1.65, 8.212, 6.371], [4.189, 11.083, 7.546], [0.6, 5.402, 9.147], [9.414, 8.679, 6.935], [7.692, 9.966, 9.602], [5.642, 3.411, 1.057], [10.667, 10.723, 0.279], [2.487, 7.268, 3.393], [11.11, 0.193, 7.657], [8.06, 6.338, 9.6]], "La": [[5.647, 7.502, 0.7], [4.958, 2.313, 4.8], [5.695, 3.572, 8.28], [8.397, 8.538, 3.68], [10.818, 7.092, 0.786], [0.425, 10.325, 3.727], [7.893, 0.841, 2.222], [10.759, 5.61, 4.681], [5.745, 7.911, 7.21], [8.718, 2.775, 10.331], [4.849, 9.81, 3.822], [7.677, 0.353, 6.081], [10.815, 2.984, 2.293], [2.112, 1.981, 9.602]], "O": [[2.056, 6.472, 5.34], [7.655, 5.886, 4.081], [9.601, 10.055, 5.412], [10.804, 3.634, 9.146], [1.092, 1.488, 3.419], [6.824, 2.624, 6.627], [7.71, 3.289, 1.401], [0.924, 9.138, 10.744], [6.025, 10.054, 8.245], [6.241, 9.644, 11.072], [9.241, 4.092, 3.545], [5.74, 4.571, 5.113], [1.022, 2.082, 7.384], [6.216, 3.101, 10.365], [3.384, 7.87, 10.507], [3.555, 1.613, 6.604], [3.392, 9.033, 7.367], [5.856, 1.385, 1.47], [2.128, 11.062, 8.316], [4.234, 4.956, 0.105], [1.652, 3.02, 1.088], [1.247, 5.681, 2.646], [1.232, 8.393, 2.206], [0.626, 5.091, 7.111], [1.972, 7.034, 8.321], [10.142, 6.501, 9.547], [3.742, 1.87, 0.156], [3.82, 5.832, 2.878], [11.092, 0.626, 9.678], [4.731, 7.561, 4.992], [9.904, 4.684, 0.835], [2.268, 8.956, 4.63], [9.087, 10.375, 7.999], [3.966, 3.222, 2.416], [6.201, 5.238, 1.973], [0.416, 9.2, 7.781], [4.708, 1.286, 8.959], [3.764, 8.289, 2.161], [0.977, 0.041, 5.83], [2.606, 4.333, 8.763], [9.692, 6.765, 2.721], [5.322, 10.955, 5.854], [7.092, 10.5, 3.793], [9.803, 10.172, 2.215], [9.866, 1.402, 0.865], [9.592, 1.569, 7.097], [7.401, 0.706, 10.197], [10.838, 7.712, 5.767], [9.176, 4.616, 6.278], [9.267, 9.479, 10.757], [7.721, 8.263, 5.944], [1.381, 11.069, 1.31], [5.852, 6.568, 9.538], [6.337, 7.913, 2.862], [3.388, 0.872, 3.976], [0.223, 3.241, 5.18], [3.458, 10.333, 10.291], [3.961, 10.795, 1.653], [4.354, 5.766, 7.571], [7.891, 4.539, 8.879], [7.474, 2.108, 4.205], [2.946, 3.672, 5.334], [7.999, 6.635, 0.427], [1.658, 5.712, 10.886], [8.016, 8.009, 8.493]], "Zr": [[2.682, 4.711, 1.47], [5.191, 0.423, 10.836], [7.744, 3.959, 5.066], [3.659, 6.07, 9.589], [2.668, 5.023, 6.681], [2.86, 1.406, 2.047]]}}, "run_times": ["melt and quench on the learned potential PET-MAD-S 1.6 (with VASP's single points, to correct its pressure), 6 runs (98 to 101 atoms): 7,805 to 9,908 s each on 4 vCPUs (AMD EPYC).", "r²SCAN+rVV10 relaxation in VASP, 6 runs (98 to 101 atoms): 660 to 3,891 s each on 16 vCPUs (AMD EPYC).", "r²SCAN response to a field in VASP, 4 runs (98 to 101 atoms): 1,568 to 4,374 s each on 16 vCPUs (AMD EPYC, Intel Xeon).", "r²SCAN+rVV10 force constants in VASP, 4 runs (98 to 101 atoms): 1,112 to 2,209 s each on 16 vCPUs (AMD EPYC, Intel Xeon).", "r²SCAN+rVV10 elastic constants in VASP, 6 runs (98 to 101 atoms): 1,447 to 4,854 s each on 16 vCPUs (AMD EPYC, Intel Xeon).", "HSE06 levels in VASP, 4 runs (98 to 101 atoms): 325 to 510 s each on 16 vCPUs (AMD EPYC, Intel Xeon).", "r²SCAN optical spectrum in VASP, 4 runs (98 to 101 atoms): 1,186 to 1,533 s each on 16 vCPUs (AMD EPYC, Intel Xeon)."]}